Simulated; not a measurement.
{"formula": "KAlSiO4", "space_group": "P31c", "property": "infrared spectrum", "method": {"name": "r²SCAN, from the harmonic vibrations at Γ and the Born charges", "program": "dft", "known_error": "In our tests of r²SCAN on 200 measured infrared and Raman lines of 41 crystals, half of the frequencies were within 1.6% and nine in ten within 7%, soft ones worst, but no intensity was compared with a measurement."}, "notes": ["By symmetry, the optical modes are 6A1 + 13E, seen in both Raman and infrared spectra; and 7A2, seen in neither.", "Only a few kinds of bond are examined in naming a mode's motion, so it may also stretch others.", "The lines are at their harmonic, transverse frequencies. Stability away from Γ wasn't calculated. Intensities are areas, averaged over directions and for a mole of the formula as it's written. A relative one has the largest as 100, and is null where symmetry forbids the line. Brackets give the direction of the field that is absorbed. Only the main shares of the kinetic energy are given.", "The remaining notes are on the crystal's structure and ground state.", "The gap in r²SCAN is typically 20 to 30% too narrow, by our tests."], "caution": "Some of these results are doubtful; see the notes after them.", "values": {"infrared_active_lines": 19, "strongest_line_cm-1": 986, "its_intensity_km_per_mol": 1783, "total_intensity_km_per_mol": 4358, "highest_polar_longitudinal_frequency_cm-1": 1130, "lines": [{"frequency_cm-1": 18, "symmetry": "E (⊥ c)", "relative_intensity": 0, "raman_active": true, "kinetic_energy": "O 99%"}, {"frequency_cm-1": 74, "symmetry": "E (⊥ c)", "relative_intensity": 0, "raman_active": true, "kinetic_energy": "O 67%, Si 16%, Al 16%"}, {"frequency_cm-1": 114, "symmetry": "A1 (∥ c)", "relative_intensity": 4, "raman_active": true, "kinetic_energy": "K 75%, O 15%"}, {"frequency_cm-1": 116, "symmetry": "E (⊥ c)", "relative_intensity": 0, "raman_active": true, "kinetic_energy": "K 100%"}, {"frequency_cm-1": 134, "symmetry": "E (⊥ c)", "relative_intensity": 7, "raman_active": true, "kinetic_energy": "K 75%, O 16%"}, {"frequency_cm-1": 138, "symmetry": "A2", "relative_intensity": null, "raman_active": false, "kinetic_energy": "K 99%"}, {"frequency_cm-1": 241, "symmetry": "E (⊥ c)", "relative_intensity": 0, "raman_active": true, "kinetic_energy": "O 89%"}, {"frequency_cm-1": 276, "symmetry": "A2", "relative_intensity": null, "raman_active": false, "kinetic_energy": "O 71%, Si 23%"}, {"frequency_cm-1": 313, "symmetry": "E (⊥ c)", "relative_intensity": 0, "raman_active": true, "kinetic_energy": "O 85%"}, {"frequency_cm-1": 333, "symmetry": "A2", "relative_intensity": null, "raman_active": false, "kinetic_energy": "O 78%, Al 19%"}, {"frequency_cm-1": 346, "symmetry": "A1 (∥ c)", "relative_intensity": 0, "raman_active": true, "kinetic_energy": "O 93%"}, {"frequency_cm-1": 376, "symmetry": "E (⊥ c)", "relative_intensity": 5, "raman_active": true, "kinetic_energy": "O 92%"}, {"frequency_cm-1": 431, "symmetry": "A1 (∥ c)", "relative_intensity": 20, "raman_active": true, "kinetic_energy": "O 67%, Al 23%"}, {"frequency_cm-1": 441, "symmetry": "E (⊥ c)", "relative_intensity": 0, "raman_active": true, "kinetic_energy": "O 57%, Al 25%, Si 17%"}, {"frequency_cm-1": 446, "symmetry": "A2", "relative_intensity": null, "raman_active": false, "kinetic_energy": "O 49%, Al 35%, Si 16%"}, {"frequency_cm-1": 456, "symmetry": "E (⊥ c)", "relative_intensity": 26, "raman_active": true, "kinetic_energy": "O 60%, Al 25%"}, {"frequency_cm-1": 624, "symmetry": "A2", "relative_intensity": null, "raman_active": false, "kinetic_energy": "O 39%, Si 32%, Al 28%"}, {"frequency_cm-1": 648, "symmetry": "A1 (∥ c)", "relative_intensity": 0, "raman_active": true, "kinetic_energy": "Al 46%, Si 44%"}, {"frequency_cm-1": 689, "symmetry": "E (⊥ c)", "relative_intensity": 0, "raman_active": true, "kinetic_energy": "Al 40%, Si 33%, O 26%"}, {"frequency_cm-1": 691, "symmetry": "E (⊥ c)", "relative_intensity": 19, "raman_active": true, "kinetic_energy": "Al 40%, Si 32%, O 27%"}, {"frequency_cm-1": 968, "symmetry": "A1 (∥ c)", "relative_intensity": 31, "raman_active": true, "kinetic_energy": "O 85%", "motion": "stretches Si–O"}, {"frequency_cm-1": 985, "symmetry": "E (⊥ c)", "relative_intensity": 1, "raman_active": true, "kinetic_energy": "O 70%, Si 26%", "motion": "stretches Si–O"}, {"frequency_cm-1": 986, "symmetry": "E (⊥ c)", "relative_intensity": 100, "raman_active": true, "kinetic_energy": "O 70%, Si 26%", "motion": "stretches Si–O"}, {"frequency_cm-1": 1020, "symmetry": "A2", "relative_intensity": null, "raman_active": false, "kinetic_energy": "O 88%", "motion": "stretches Si–O"}, {"frequency_cm-1": 1041, "symmetry": "A1 (∥ c)", "relative_intensity": 29, "raman_active": true, "kinetic_energy": "O 88%", "motion": "stretches Si–O"}, {"frequency_cm-1": 1119, "symmetry": "A2", "relative_intensity": null, "raman_active": false, "kinetic_energy": "O 75%, Si 22%", "motion": "stretches Si–O"}]}, "structure": {"cell": {"a": 5.147, "c": 8.774}, "sites": [["K", "2a", 0, 0, 0], ["Al", "2b", "1/3", "2/3", 0.1929], ["Si", "2b", "1/3", "2/3", 0.8107], ["O", "2b", "1/3", "2/3", 0.9951], ["O", "6c", 0.0149, 0.3909, 0.7526]], "relaxed_in": "r²SCAN", "starting_structure": "a measured one from the Crystallography Open Database"}, "ground_state": {"method": "r²SCAN", "program": "dft", "energy_above_hull_meV_per_atom": 0, "magnetic_order": "none"}, "notes_on_the_results": {"notes": ["The Born charges, as means over directions and each element's atoms, are 1.17 for K, 2.68 for Al, 3.07 for Si and −1.73 for O. A line's dipole needn't follow from the mean Born charges, since their principal values run from −2.84 to −1.21 for O.", "The polar mode at 18 cm⁻¹ is so soft that a small error in the forces would move it far.", "The lowest vibration at Γ, at 18 cm⁻¹, is too near zero to tell whether the crystal would distort.", "The stiffness against its softest strain is too small, or too uncertain, to tell whether the structure is mechanically stable."]}, "run_times": {"this_property": ["r²SCAN DFPT Γ-point phonons, permittivity and Born charges with their ground state (14 atoms, 48 k-points, further k-points of its own for the field's response): 20 s on 16 vCPUs (AMD EPYC)."]}}